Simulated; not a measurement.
{"material": "amorphous SiO₂/largely crystalline HfO₂ with an oxide layer of Y, at 10.9×10¹⁴ cations/cm²", "family": "thinner and thicker dipole layers between amorphous silica and largely crystalline hafnia", "design": {"dopant": "Y", "codopant": null, "share": 50, "cations": 12}, "added_cations_1e14_per_cm2": {"Y": 10.88}, "method": "Learned potentials made this structure. NEP89 quenched the two films, and PET-MAD relaxed them, and then, with every mass set to 25 u, melted the middle of the stack at 5000 K, held it at 3200 K for 4.5 ps, cooled it to 1400 K in 9 ps and then to 100 K, and relaxed it. r²SCAN at 500 eV (PAW, Γ point, dipole correction) then relaxed it for up to 12 steps, towards 0.12 eV/Å. Atoms tagged 0 stayed where the potentials put them, and those tagged 2 moved as one body. The undoped stacks' and crystalline oxides' values were calculated beforehand in the DFT code, with the same PAW files. A threshold shift is the vacuum step of a blank, which is the same stack with a layer of HfO₂, less this stack's. The blank's layer has as many cations as this one. What HSE06 adds to the blank is taken from a blank with eight. No cell was tested for whether bonds still join the silica to the hafnia.", "check_against_measurements": "At this dose the method failed its check. With La, Al and Y, mean shifts from the blank were 0.37 V off, where predicting no shift gives 0.29, though the three came out in the measured order. From the stack with no layer, which wasn't the check's zero, they were 0.20 V off. The measured values were interpolated or scaled from other doses, and the other elements and quantities are unchecked at this one. Measured with Y alone, in other stacks: −0.14 V for 0.1 nm of its oxide, and −0.22 V for 0.7 nm (Zheng et al., IEEE Transactions on Electron Devices, 2022).", "limits": "There is no silicon channel, gate metal or fixed charge, and the layer was put at the interface by hand. The potentials have no explicit long-range electrostatics. PET-MAD's energies favour large dipoles more than r²SCAN's do, so it probably exaggerates differences between layers. The slab's free faces can set its gap. The melt's height is fixed by an assumed volume for each oxide, which the added thickness mostly repeats.", "note": "This is one small glass. Its step scatters from glass to glass by 0.6 to 1.2 V, depending on the layer, so only the mean of many is a prediction. A state's shares are as the DFT code divides it among the atoms, and another division would give other shares.", "zero_of_the_shifts": "The blank only adds HfO₂ to HfO₂, which should shift nothing, yet its vacuum step lies 0.41 ± 0.05 V from that of the stack with no layer, for an unknown cause. So the zero of these shifts is unsure by about that much, and those from the blank were mostly more negative than the measured ones.", "threshold_shift_of_all_cells_V": {"mean": -0.667, "standard_error": 0.079, "cells": 128, "mean_from_the_stack_with_no_layer": -0.257}, "r2SCAN": {"vacuum_step_hafnia_less_silica_eV": -0.77, "slab_gap_eV": 4.148, "highest_filled_state_shares": {"O": 0.95, "Si": 0.0, "Hf": 0.05, "Y": 0.0}, "lowest_empty_state_shares": {"O": 0.51, "Si": 0.0, "Hf": 0.44, "Y": 0.04}, "threshold_shift_V": -1.301, "largest_force_left_eV_per_angstrom": 0.198, "dopants": {"Y": {"effective_coordination_number": 5.45, "oxygen_bond_angstrom": 2.283, "share_of_its_oxygens_on_Si": 0.33, "share_of_its_oxygens_on_Hf": 0.63}}, "Si_O_Si_bridges": 42, "oxygens_on_one_Si": 12, "O_O_bonds": 0}, "structure_from_the_learned_potentials": {"cell_angstrom": [10.5, 10.5, 31.0], "elements": "O O O Si O O Si Si O O O O O O Si O O Si Si O O O Si O O Si Si Si Si O O O Si Si O O O O O O O O O Si O Si O O O O O O Si Si Si O Si O Si O Si O O Si O Si Si O O O O O O O Hf Hf O O O Hf O O O Hf O Hf Hf O O O O Hf O Hf O O Hf O Hf O Hf O O Hf O Hf O O O O O O Hf O O O O Hf Hf Hf O O O O O Hf O Hf O O O Hf Hf Hf O O Hf O Hf O O O O O O Y Y O Y O Y O Y O O Y O O O Y O Y O O O O Y O O O Y Y Y O", "tags": "010101000100110001111001111100000010100001110011001100111000000011110011212111122111122221111111211112222122122221112211222111121211211221221121111111111111111111111111111111", "positions_angstrom": [[1.491, 1.993, 8.98], [2.856, 6.136, 12.295], [9.067, 2.102, 5.474], [5.036, 8.844, 11.984], [9.126, 8.83, 7.632], [2.988, 9.267, 14.907], [10.117, 4.784, 8.356], [3.852, 3.66, 6.643], [1.049, 8.034, 7.699], [4.931, 8.314, 10.45], [8.272, 7.332, 5.632], [5.706, 0.946, 8.201], [7.389, 2.179, 9.918], [0.332, 10.102, 9.224], [5.2, 6.271, 7.258], [8.322, 10.027, 5.437], [3.523, 3.583, 8.203], [0.67, 0.968, 9.989], [5.155, 4.878, 16.351], [1.605, 3.918, 13.081], [8.338, 6.604, 11.651], [2.605, 4.09, 5.731], [10.39, 8.672, 8.634], [1.64, 0.584, 11.276], [0.412, 6.391, 11.715], [8.445, 2.236, 11.186], [7.838, 10.018, 11.58], [2.854, 4.497, 12.191], [1.323, 4.971, 6.105], [8.034, 4.657, 5.828], [4.728, 7.453, 6.252], [4.507, 6.543, 8.705], [7.152, 0.854, 8.952], [3.943, 8.838, 6.548], [2.419, 7.639, 10.197], [4.949, 4.838, 6.553], [9.863, 4.961, 9.925], [9.481, 3.463, 7.652], [6.614, 1.457, 5.755], [8.233, 0.871, 7.733], [0.058, 4.29, 5.366], [7.54, 10.117, 9.963], [5.406, 5.448, 17.895], [3.827, 7.857, 9.37], [1.112, 4.947, 7.734], [1.286, 8.006, 6.086], [9.873, 1.705, 10.566], [2.63, 4.045, 10.63], [4.82, 10.1, 6.121], [6.773, 6.34, 7.519], [8.648, 3.508, 12.104], [9.926, 7.682, 9.804], [9.26, 3.594, 6.035], [5.319, 1.043, 6.611], [2.84, 2.874, 9.49], [4.92, 7.685, 13.094], [3.216, 0.965, 11.651], [9.29, 6.03, 7.716], [9.034, 8.709, 6.007], [0.013, 8.662, 5.358], [8.076, 6.075, 6.635], [2.578, 8.879, 5.697], [1.52, 6.485, 5.608], [8.101, 0.973, 6.11], [6.508, 9.423, 12.248], [1.837, 7.234, 11.66], [9.596, 6.382, 10.704], [1.52, 8.374, 12.733], [3.565, 8.89, 8.127], [4.25, 2.17, 6.215], [3.96, 10.073, 11.984], [7.901, 1.05, 12.221], [6.911, 5.404, 24.936], [7.791, 8.085, 14.502], [4.199, 5.642, 25.036], [4.37, 10.083, 21.281], [1.444, 9.318, 17.67], [3.389, 1.167, 20.941], [1.204, 10.252, 21.512], [4.316, 1.739, 25.075], [8.223, 0.29, 25.078], [4.359, 7.945, 16.854], [10.38, 6.389, 17.653], [4.447, 7.33, 18.784], [1.47, 6.776, 15.704], [6.981, 7.332, 24.249], [1.417, 3.598, 23.466], [5.278, 7.354, 25.469], [10.497, 3.522, 25.055], [5.265, 2.94, 20.071], [10.363, 3.75, 17.588], [2.875, 3.126, 14.657], [0.247, 5.089, 20.128], [1.412, 5.184, 17.161], [8.196, 1.462, 22.615], [5.75, 6.077, 15.364], [9.574, 9.112, 24.871], [3.73, 8.941, 19.791], [2.271, 5.415, 20.414], [7.324, 0.617, 19.192], [0.234, 8.127, 16.71], [8.04, 8.09, 25.642], [8.326, 6.214, 23.105], [9.189, 5.141, 24.629], [5.706, 1.988, 23.642], [3.412, 2.398, 19.354], [2.73, 2.148, 23.994], [4.909, 5.429, 23.221], [6.981, 3.893, 21.61], [2.345, 5.054, 24.472], [2.994, 0.031, 25.235], [8.498, 9.045, 23.16], [6.401, 3.91, 23.487], [9.943, 0.026, 19.459], [3.373, 9.579, 22.908], [2.251, 3.824, 21.606], [10.272, 6.801, 25.115], [4.189, 8.968, 24.705], [6.136, 4.743, 19.82], [8.267, 9.291, 19.102], [4.646, 3.689, 25.55], [5.507, 0.049, 25.195], [8.034, 3.329, 24.534], [9.575, 8.145, 20.094], [1.494, 7.0, 21.615], [9.239, 4.221, 19.112], [7.377, 3.362, 18.776], [9.4, 1.833, 24.412], [9.272, 2.633, 20.386], [0.221, 0.384, 25.023], [4.315, 1.379, 17.972], [7.276, 1.951, 20.745], [6.843, 0.149, 23.57], [0.344, 1.328, 20.568], [1.462, 1.732, 18.99], [2.892, 7.382, 24.931], [1.703, 0.252, 23.502], [8.635, 1.356, 16.378], [1.309, 6.859, 23.724], [5.814, 8.803, 23.302], [0.371, 1.864, 22.825], [0.086, 5.188, 23.053], [0.851, 8.828, 23.838], [6.44, 8.205, 18.771], [9.035, 5.617, 14.145], [9.824, 7.61, 13.456], [3.632, 10.167, 16.731], [2.58, 4.203, 18.699], [8.605, 0.091, 14.641], [4.077, 4.076, 13.155], [6.588, 1.687, 17.294], [2.399, 1.384, 15.69], [0.331, 1.811, 16.731], [8.766, 8.826, 17.248], [2.404, 6.794, 18.772], [6.64, 8.219, 16.429], [1.183, 3.761, 15.588], [3.514, 4.854, 15.958], [6.025, 10.271, 16.205], [3.486, 7.201, 14.797], [10.349, 1.459, 14.326], [10.034, 3.745, 13.77], [3.756, 1.794, 10.362], [9.134, 9.366, 12.255], [10.378, 9.207, 14.962], [6.184, 0.333, 21.527], [9.49, 6.45, 21.34], [3.034, 1.614, 13.118], [4.483, 5.901, 20.296], [7.986, 5.661, 19.872], [1.233, 8.742, 19.902], [7.007, 6.317, 13.506], [1.548, 10.42, 13.853], [5.693, 3.395, 16.104]]}, "structure_after_r2SCAN": {"cell_angstrom": [10.5, 10.5, 31.0], "elements": "O O O Si O O Si Si O O O O O O Si O O Si Si O O O Si O O Si Si Si Si O O O Si Si O O O O O O O O O Si O Si O O O O O O Si Si Si O Si O Si O Si O O Si O Si Si O O O O O O O Hf Hf O O O Hf O O O Hf O Hf Hf O O O O Hf O Hf O O Hf O Hf O Hf O O Hf O Hf O O O O O O Hf O O O O Hf Hf Hf O O O O O Hf O Hf O O O Hf Hf Hf O O Hf O Hf O O O O O O Y Y O Y O Y O Y O O Y O O O Y O Y O O O O Y O O O Y Y Y O", "tags": "010101000100110001111001111100000010100001110011001100111000000011110011212111122111122221111111211112222122122221112211222111121211211221221121111111111111111111111111111111", "positions_angstrom": [[1.491, 1.993, 8.98], [2.81, 6.16, 12.23], [9.067, 2.102, 5.474], [5.059, 8.908, 11.948], [9.126, 8.83, 7.632], [2.691, 9.527, 14.726], [10.117, 4.784, 8.356], [3.852, 3.66, 6.643], [1.049, 8.034, 7.699], [4.855, 8.301, 10.458], [8.272, 7.332, 5.632], [5.706, 0.946, 8.201], [7.378, 2.165, 9.901], [0.331, 10.106, 9.209], [5.2, 6.271, 7.258], [8.322, 10.027, 5.437], [3.523, 3.583, 8.203], [0.676, 0.964, 9.98], [4.69, 5.12, 16.021], [1.528, 3.923, 12.916], [8.251, 6.587, 11.524], [2.605, 4.09, 5.731], [10.39, 8.672, 8.634], [1.684, 0.561, 11.233], [0.347, 6.41, 11.712], [8.411, 2.184, 11.175], [7.913, 9.931, 11.497], [2.784, 4.518, 12.089], [1.323, 4.971, 6.105], [8.034, 4.657, 5.828], [4.728, 7.453, 6.252], [4.507, 6.543, 8.705], [7.152, 0.854, 8.952], [3.943, 8.838, 6.548], [2.349, 7.614, 10.121], [4.949, 4.838, 6.553], [9.873, 4.951, 9.921], [9.481, 3.463, 7.652], [6.614, 1.457, 5.755], [8.233, 0.871, 7.733], [0.058, 4.29, 5.366], [7.561, 10.087, 9.898], [4.981, 5.652, 17.548], [3.787, 7.842, 9.357], [1.112, 4.947, 7.734], [1.286, 8.006, 6.086], [9.878, 1.678, 10.599], [2.536, 4.152, 10.51], [4.82, 10.1, 6.121], [6.773, 6.34, 7.519], [8.514, 3.484, 12.048], [9.941, 7.668, 9.782], [9.26, 3.594, 6.035], [5.319, 1.043, 6.611], [2.803, 2.92, 9.477], [4.798, 7.853, 13.119], [3.242, 1.03, 11.648], [9.29, 6.03, 7.716], [9.034, 8.709, 6.007], [0.013, 8.662, 5.358], [8.076, 6.075, 6.635], [2.578, 8.879, 5.697], [1.52, 6.485, 5.608], [8.101, 0.973, 6.11], [6.618, 9.242, 12.142], [1.773, 7.235, 11.588], [9.561, 6.379, 10.67], [1.547, 8.375, 12.683], [3.565, 8.89, 8.127], [4.25, 2.17, 6.215], [4.18, 10.263, 11.902], [7.864, 0.959, 12.162], [6.661, 5.724, 24.445], [7.696, 8.038, 14.342], [3.949, 5.961, 24.545], [4.185, 10.259, 20.833], [1.064, 9.6, 17.375], [3.216, 1.367, 20.645], [0.84, 10.627, 21.092], [4.066, 2.058, 24.584], [7.973, 0.61, 24.587], [4.086, 8.126, 16.459], [9.836, 6.355, 17.276], [4.092, 7.558, 18.382], [0.905, 6.998, 15.357], [6.731, 7.652, 23.758], [1.167, 3.917, 22.975], [5.028, 7.674, 24.978], [10.247, 3.842, 24.564], [5.037, 3.202, 19.67], [10.155, 3.823, 17.235], [2.87, 3.157, 14.57], [-0.071, 5.339, 19.677], [1.103, 5.309, 16.769], [7.966, 1.776, 22.107], [5.657, 6.041, 15.114], [9.324, 9.432, 24.38], [3.383, 9.258, 19.274], [1.928, 5.661, 19.937], [6.962, 0.927, 18.721], [-0.177, 8.266, 16.602], [7.79, 8.41, 25.151], [8.076, 6.534, 22.614], [8.939, 5.461, 24.138], [5.456, 2.308, 23.151], [3.155, 2.617, 19.072], [2.48, 2.468, 23.502], [4.659, 5.748, 22.73], [6.732, 4.201, 21.141], [2.095, 5.374, 23.982], [2.744, 0.35, 24.744], [8.248, 9.365, 22.669], [6.151, 4.23, 22.996], [9.518, 0.387, 19.08], [3.083, 9.793, 22.406], [2.001, 4.038, 21.089], [10.022, 7.121, 24.624], [3.939, 9.288, 24.214], [5.84, 5.045, 19.398], [7.898, 9.6, 18.696], [4.396, 4.009, 25.059], [5.257, 0.369, 24.704], [7.784, 3.648, 24.043], [9.366, 8.391, 19.431], [1.219, 7.307, 21.121], [8.898, 4.681, 18.468], [7.029, 3.79, 18.178], [9.15, 2.153, 23.921], [8.911, 3.027, 19.816], [-0.029, 0.704, 24.532], [4.07, 1.508, 17.751], [7.008, 2.276, 20.271], [6.593, 0.468, 23.078], [-0.073, 1.704, 20.172], [1.229, 1.898, 18.714], [2.642, 7.702, 24.44], [1.453, 0.572, 23.011], [8.329, 1.606, 16.143], [1.059, 7.179, 23.233], [5.564, 9.122, 22.811], [0.089, 2.222, 22.348], [-0.16, 5.504, 22.555], [0.601, 9.148, 23.347], [6.071, 8.467, 18.42], [8.879, 5.577, 14.024], [9.758, 7.574, 13.506], [3.216, 10.316, 16.604], [2.312, 4.402, 18.283], [8.277, 0.14, 14.604], [4.035, 4.046, 12.97], [6.249, 1.906, 16.884], [2.142, 1.494, 15.574], [0.082, 1.839, 16.561], [8.39, 9.104, 16.864], [2.008, 7.033, 18.281], [6.307, 8.334, 16.041], [1.109, 3.838, 15.361], [3.114, 5.408, 15.61], [5.997, 10.466, 15.744], [3.035, 7.476, 14.455], [10.111, 1.541, 14.209], [9.965, 3.754, 13.652], [3.74, 1.911, 10.381], [9.25, 9.33, 12.116], [10.127, 9.346, 14.869], [5.966, 0.592, 21.05], [9.218, 6.757, 20.84], [2.952, 1.628, 13.106], [4.121, 6.181, 19.892], [7.632, 6.026, 19.457], [0.98, 9.112, 19.58], [6.925, 6.267, 13.323], [1.213, 10.57, 13.659], [4.742, 3.502, 15.749]]}, "run_times": ["melt and quench of 2 cells with the learned potential PET-MAD, 64 runs (174 atoms): 2,222 to 5,512 s each on 4 vCPUs (AMD EPYC, Intel Xeon).", "r²SCAN relaxation, 128 runs (174 atoms): 111 to 937 s each on 16 vCPUs (AMD EPYC, Intel Xeon).", "HSE06 single point, 4 runs (174 atoms): 446 to 554 s each on 16 vCPUs (AMD EPYC)."]}